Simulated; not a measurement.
{"formula": "ErMgSn", "space_group": "I4/mmm", "property": "electron–phonon coupling and superconductivity", "method": {"name": "Harmonic phonons and their coupling to the electrons by linear response in r²SCAN, without spin–orbit coupling, and then the isotropic Eliashberg equations, with an assumed μ* of 0.13, the conventional value (arXiv:cond-mat/9604124), which we take at the phonons' root mean square energy", "program": "our DFT code", "known_error": "In our tests on 39 superconductors it gave 0.3 to 5.5 times the measured transition temperature, and typically 1.3 times, on 20 its λ was typically 1.5 times the value inferred from experiment, and a few metals that hardly superconduct, or don't, got transitions of up to 12 K, but no crystal in those tests has 4f moments."}, "notes": ["The mesh of phonons stands for a supercell 12 Å wide. The electrons' smearing of 0.4 eV, with which the phonons were calculated, can hide a weak charge-density wave. For the sums over the Fermi surface, the phonons and their coupling were interpolated onto a much denser mesh.", "The 4f moments of Er, which would break the pairs and could remove any transition, are left out.", "A transition temperature of zero means that none was found down to 0.1 K.", "The remaining notes are on the crystal's structure and ground state.", "Er is calculated as trivalent, with its 4f electrons held in the core, so their moment and levels are left out. Its PAW file is pslibrary's, regenerated with an added f projector that was set by agreement with VASP.", "The ground state's values with spin–orbit coupling are our DFT code's without it, plus the changes that VASP finds in r²SCAN, since our DFT code can't add it with our PAW files that hold 4f electrons in the core."], "caution": "Some of these results are doubtful; see the notes after them.", "structure": {"cell": {"a": 4.354, "c": 15.756}, "sites": [["Er", "4e", 0, 0, 0.1666], ["Mg", "4c", 0, 0.5, 0], ["Sn", "4e", 0, 0, 0.363]], "relaxed_in": "r²SCAN", "starting_structure": "a calculated one from the Materials Project"}, "values": {"electron_phonon_coupling_lambda": 0.21, "lambda_by_the_element_that_moves": {"Er": 0.08, "Mg": 0.04, "Sn": 0.09}, "three_lowest_branches_share_of_lambda_percent": 18, "most_strongly_coupled_share_of_the_zone_that_gives_half_of_lambda_percent": 35, "superconducting_temperature_without_4f_moments_K": 0.0, "superconducting_temperature_at_other_mu_star_without_4f_moments_K": {"0.10": 0, "0.16": 0}, "superconducting_temperature_anisotropic_without_4f_moments_K": 0.0, "sommerfeld_coefficient_with_phonon_enhancement_mJ_per_K2_per_mol_of_formula_units": 2.9, "states_of_both_spins_at_fermi_level_per_eV_per_atom": 0.34, "plasma_energy_eV": 3.2, "root_mean_square_fermi_speed_1e6_m_per_s": 0.54, "coupling_weighted_logarithmic_mean_phonon_energy_meV": 14, "coupling_weighted_root_mean_square_phonon_energy_meV": 17, "lambda_times_mean_square_phonon_energy_meV2": 59, "phonon_energy_below_which_half_of_lambda_lies_meV": 16, "highest_phonon_energy_meV": 37}, "ground_state": {"method": "r²SCAN", "program": "our DFT code", "energy_above_hull_meV_per_atom": 0, "magnetic_order_without_4f_moments": "none"}, "notes_on_the_results": {"notes": ["The density of states is averaged over much less than 0.1 eV, and a mean over that range differs from it.", "With an eighth of the points on the mesh for the Fermi surface, λ comes out within 1%. The full mesh's density of states is within 3% of the converged one. The phonons' own mesh wasn't refined. The phonons were calculated directly at none of the wavevectors that would double the primitive cell, so an instability there could be missed.", "The remaining notes are on the crystal's structure and ground state.", "Learned potentials relaxed some other structures of this formula and put them higher, and DFT didn't calculate them, so one may still be lower."]}, "run_times": {"this_property": ["Our DFT code, r²SCAN single point, 2 runs (6 atoms): 6 s (64 k-points) and 7 s (576 k-points) on 4 vCPUs (AMD EPYC).", "Our DFT code, r²SCAN relaxation (6 atoms, 243 k-points, 2 steps): 7 s on 4 vCPUs (AMD EPYC).", "Our DFT code, r²SCAN DFPT electron–phonon coupling with its ground state, Boltzmann resistivity and Eliashberg equations (6 atoms, 243 k-points, 9-point q-mesh, 4,608-point fine k- and q-mesh): 23 min on 16 vCPUs (AMD EPYC).", "Together these used 6.3 vCPU-hours."]}}